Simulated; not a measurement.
{"material": "amorphous SiO₂/largely crystalline HfO₂ with an oxide layer of 75% Ti and 25% Mg", "family": "dipole layers between amorphous silica and largely crystalline hafnia", "design": {"dopant": "Mg", "codopant": "Ti", "share": 75}, "added_cations_1e14_per_cm2": {"Mg": 1.81, "Ti": 5.44}, "method": "Learned potentials made this structure. NEP89 quenched the two films, and PET-MAD relaxed them, and then, with every mass set to 25 u, melted the middle of the stack at 5000 K, held it at 3200 K for 4.5 ps, cooled it to 1400 K in 9 ps and then to 100 K, and relaxed it. r²SCAN at 500 eV (PAW, Γ point, dipole correction) then relaxed it for up to 12 steps, towards 0.12 eV/Å. Atoms tagged 0 stayed where the potentials put them, and those tagged 2 moved as one body. The undoped stacks' and crystalline oxides' values were calculated beforehand in the DFT code, with the same PAW files. A threshold shift is the vacuum step of a blank, which is the same stack with a layer of HfO₂, less this stack's.", "check_against_measurements": "This method missed its check: for six elements, differences between mean shifts were 0.32 V off, where 0.25 was allowed and predicting no change gives 0.44. That supports a large change's direction, and not its size. The other quantities are unchecked. Measured with Ti alone, in other stacks: about +0.25 V for 1 nm of its oxide (Maeng et al., Applied Physics Letters 96, 082905, 2010).", "limits": "There is no silicon channel, gate metal or fixed charge, and the layer was put at the interface by hand. The potentials have no explicit long-range electrostatics. PET-MAD's energies favour large dipoles more than r²SCAN's do, so it probably exaggerates differences between layers. The slab's free faces can set its gap. The melt's height is fixed by an assumed volume for each oxide, which the added thickness mostly repeats.", "note": "This is one small glass. Its step scatters from glass to glass by 0.6 to 1.2 V, depending on the layer, so only the mean of many is a prediction. A state's shares are as the DFT code divides it among the atoms, and another division would give other shares.", "zero_of_the_shifts": "The blank only adds HfO₂ to HfO₂, which should shift nothing, yet its vacuum step lies 0.26 ± 0.05 V from that of the stack with no layer, for an unknown cause. So the zero of these shifts is unsure by about that much, and those from the blank were mostly more negative than the measured ones. This layer's mean shift is negative from the blank and positive from the stack with no layer, so the calculation doesn't show which way it moves a threshold.", "threshold_shift_of_all_cells_V": {"mean": -0.209, "standard_error": 0.064, "cells": 125, "mean_from_the_stack_with_no_layer": 0.057}, "r2SCAN": {"vacuum_step_hafnia_less_silica_eV": -0.513, "slab_gap_eV": 2.346, "highest_filled_state_shares": {"Si": 0.0, "O": 0.95, "Hf": 0.05, "Ti": 0.0, "Mg": 0.0}, "lowest_empty_state_shares": {"Si": 0.01, "O": 0.2, "Hf": 0.0, "Ti": 0.78, "Mg": 0.0}, "threshold_shift_V": -0.883, "largest_force_left_eV_per_angstrom": 0.077, "dopants": {"Mg": {"effective_coordination_number": 3.75, "oxygen_bond_angstrom": 1.988, "share_of_its_oxygens_on_Si": 0.25, "share_of_its_oxygens_on_Hf": 0.75}, "Ti": {"effective_coordination_number": 4.13, "oxygen_bond_angstrom": 1.853, "share_of_its_oxygens_on_Si": 0.43, "share_of_its_oxygens_on_Hf": 0.48}}, "Si_O_Si_bridges": 41, "oxygens_on_one_Si": 14, "O_O_bonds": 0}, "structure_from_the_learned_potentials": {"cell_angstrom": [10.5, 10.5, 29.0], "elements": "Si O O Si O O O O O O O O O O Si O O O O Si O Si O Si O O O Si O O Si O Si Si O O O O O Si O O Si Si Si Si Si O O O O O O Si Si O O O Si Si Si Si O O O O O O Si Si O O O O Hf O O Hf Hf O O Hf O O O O O Hf Hf O O Hf Hf O O Hf O O O O O Hf O O O Hf Hf Hf O O Hf O O O Hf O O O O O O O O Hf O Hf Hf Hf Hf O O O O O O O O Hf Hf Hf Hf O O O Ti Mg O O Ti Mg O Ti O O O O O O O O Ti O Ti O Ti O", "tags": "1001111100110100100000001010110110011001000101000001100100111100111110012212212222211111122211212111212122211212122211221122112121112212122211111111111111111111111111", "positions_angstrom": [[5.312, 5.657, 10.022], [6.033, 1.217, 6.457], [3.886, 8.082, 8.773], [0.424, 6.872, 14.556], [0.462, 2.773, 11.333], [0.864, 10.118, 14.559], [0.062, 0.732, 9.565], [6.252, 4.477, 10.602], [4.447, 2.524, 8.184], [1.002, 2.716, 5.421], [10.053, 2.957, 16.273], [0.378, 1.926, 13.727], [8.086, 0.843, 8.143], [1.7, 7.547, 10.002], [3.244, 1.565, 8.714], [6.092, 9.52, 7.99], [9.876, 8.07, 14.963], [9.304, 9.105, 8.192], [6.905, 5.936, 6.186], [1.547, 9.244, 6.024], [5.449, 5.414, 8.436], [9.769, 4.477, 8.653], [0.288, 3.91, 7.553], [2.596, 6.413, 6.147], [9.245, 9.91, 13.055], [10.462, 9.365, 5.745], [8.439, 10.194, 10.493], [6.982, 0.121, 7.16], [4.516, 8.477, 12.836], [3.751, 5.408, 10.485], [2.14, 1.703, 6.035], [2.41, 3.822, 17.509], [8.868, 6.597, 12.516], [4.805, 9.402, 8.96], [7.857, 9.764, 6.091], [7.703, 2.857, 11.978], [6.905, 9.07, 12.263], [8.753, 5.523, 7.963], [1.642, 5.239, 5.549], [3.307, 2.792, 14.585], [5.622, 3.816, 6.285], [9.032, 7.354, 6.128], [8.516, 5.862, 6.399], [8.425, 9.282, 11.805], [4.952, 2.414, 6.633], [1.048, 1.396, 10.722], [9.152, 8.893, 6.557], [4.192, 6.049, 6.128], [2.104, 0.169, 5.483], [2.278, 7.878, 5.442], [9.487, 4.816, 5.538], [2.536, 1.806, 10.132], [1.411, 0.364, 11.961], [5.515, 5.344, 6.8], [2.284, 7.912, 8.525], [5.156, 9.576, 10.503], [2.138, 6.531, 7.702], [2.01, 1.713, 7.671], [9.16, 10.5, 9.089], [1.447, 0.751, 13.55], [9.816, 9.649, 14.545], [7.799, 4.043, 10.893], [3.814, 0.082, 8.551], [1.738, 9.137, 7.628], [8.716, 3.629, 9.59], [9.024, 7.829, 11.459], [5.742, 7.053, 10.783], [4.253, 3.62, 13.578], [5.558, 8.48, 11.615], [0.465, 4.179, 5.963], [3.65, 2.209, 5.686], [10.399, 6.441, 13.102], [7.277, 10.024, 23.513], [2.029, 3.013, 23.53], [2.2, 8.068, 19.471], [2.029, 10.018, 23.518], [4.472, 6.51, 23.579], [5.098, 9.977, 17.11], [5.901, 3.014, 22.039], [9.716, 3.017, 23.576], [7.276, 3.021, 23.506], [0.656, 10.019, 22.047], [9.718, 6.521, 23.57], [4.041, 0.975, 18.105], [6.327, 8.473, 17.729], [1.092, 7.979, 17.699], [8.659, 10.18, 19.563], [4.412, 3.022, 18.094], [7.419, 8.419, 19.51], [2.029, 6.521, 23.529], [4.472, 3.008, 23.574], [0.658, 3.02, 22.056], [1.856, 4.541, 19.406], [5.885, 2.771, 19.604], [10.042, 4.768, 21.761], [7.62, 7.906, 15.522], [2.065, 8.266, 21.567], [1.297, 10.081, 19.828], [6.007, 10.023, 19.937], [6.837, 4.385, 14.564], [7.313, 8.268, 21.562], [5.143, 4.897, 15.285], [10.04, 8.27, 21.755], [6.018, 6.846, 19.796], [2.068, 4.771, 21.574], [8.571, 8.269, 23.144], [3.321, 1.261, 23.152], [7.048, 1.2, 19.388], [0.921, 6.53, 19.918], [7.315, 4.776, 21.558], [10.252, 0.974, 19.247], [4.472, 10.011, 23.577], [8.934, 7.224, 19.508], [9.718, 10.019, 23.57], [8.568, 1.268, 23.141], [7.312, 1.269, 21.555], [8.458, 6.889, 16.925], [5.897, 6.801, 15.793], [10.04, 1.272, 21.757], [4.785, 1.262, 21.755], [3.718, 8.611, 18.169], [5.27, 4.804, 17.435], [4.79, 4.765, 21.764], [3.321, 8.26, 23.152], [0.732, 2.759, 19.901], [4.981, 6.722, 18.1], [8.568, 4.768, 23.144], [10.034, 6.649, 18.055], [5.902, 10.014, 22.044], [8.657, 2.122, 18.576], [1.912, 3.705, 14.705], [8.685, 9.971, 15.66], [2.065, 1.273, 21.567], [4.789, 8.262, 21.762], [6.714, 0.783, 17.368], [7.278, 6.52, 23.523], [0.358, 5.829, 15.789], [0.659, 6.519, 22.052], [5.907, 6.515, 22.049], [3.324, 4.762, 23.157], [8.742, 1.383, 16.618], [7.871, 6.972, 13.736], [9.586, 4.118, 13.686], [3.5, 6.601, 16.397], [2.439, 7.978, 16.34], [3.723, 5.096, 12.507], [4.435, 6.195, 13.896], [8.469, 5.347, 11.594], [0.845, 4.08, 16.443], [2.89, 1.196, 19.809], [0.351, 5.138, 9.687], [0.607, 3.581, 13.023], [10.441, 0.606, 17.392], [3.633, 9.239, 15.688], [6.006, 9.204, 15.199], [2.892, 1.295, 14.083], [1.872, 7.564, 14.6], [4.257, 2.913, 15.91], [7.971, 1.867, 14.822], [3.33, 3.154, 19.725], [1.812, 5.751, 10.466], [3.282, 6.248, 19.166], [7.959, 3.242, 13.772], [1.788, 5.029, 12.122], [4.68, 7.97, 14.604], [0.198, 4.794, 18.141]]}, "structure_after_r2SCAN": {"cell_angstrom": [10.5, 10.5, 29.0], "elements": "Si O O Si O O O O O O O O O O Si O O O O Si O Si O Si O O O Si O O Si O Si Si O O O O O Si O O Si Si Si Si Si O O O O O O Si Si O O O Si Si Si Si O O O O O O Si Si O O O O Hf O O Hf Hf O O Hf O O O O O Hf Hf O O Hf Hf O O Hf O O O O O Hf O O O Hf Hf Hf O O Hf O O O Hf O O O O O O O O Hf O Hf Hf Hf Hf O O O O O O O O Hf Hf Hf Hf O O O Ti Mg O O Ti Mg O Ti O O O O O O O O Ti O Ti O Ti O", "tags": "1001111100110100100000001010110110011001000101000001100100111100111110012212212222211111122211212111212122211212122211221122112121112212122211111111111111111111111111", "positions_angstrom": [[5.316, 5.576, 10.018], [6.033, 1.217, 6.457], [3.886, 8.082, 8.773], [0.463, 6.503, 14.45], [0.412, 2.626, 11.28], [0.899, 9.787, 14.416], [0.069, 0.692, 9.468], [6.223, 4.35, 10.573], [4.447, 2.524, 8.184], [1.002, 2.716, 5.421], [10.134, 2.468, 16.158], [0.394, 1.638, 13.615], [8.086, 0.843, 8.143], [1.708, 7.517, 10.005], [3.244, 1.565, 8.714], [6.092, 9.52, 7.99], [9.947, 7.705, 14.92], [9.304, 9.105, 8.192], [6.905, 5.936, 6.186], [1.547, 9.244, 6.024], [5.449, 5.414, 8.436], [9.769, 4.477, 8.653], [0.288, 3.91, 7.553], [2.596, 6.413, 6.147], [9.322, 9.592, 12.976], [10.462, 9.365, 5.745], [8.481, 10.094, 10.486], [6.982, 0.121, 7.16], [4.528, 8.235, 12.772], [3.746, 5.334, 10.455], [2.14, 1.703, 6.035], [2.436, 3.31, 17.383], [8.864, 6.395, 12.407], [4.805, 9.402, 8.96], [7.857, 9.764, 6.091], [7.692, 2.62, 11.837], [6.924, 8.932, 12.218], [8.753, 5.523, 7.963], [1.642, 5.239, 5.549], [3.368, 2.394, 14.442], [5.622, 3.816, 6.285], [9.032, 7.354, 6.128], [8.516, 5.862, 6.399], [8.439, 9.084, 11.728], [4.952, 2.414, 6.633], [1.042, 1.286, 10.652], [9.152, 8.893, 6.557], [4.192, 6.049, 6.128], [2.104, 0.169, 5.483], [2.278, 7.878, 5.442], [9.487, 4.816, 5.538], [2.534, 1.784, 10.131], [1.391, 0.153, 11.795], [5.515, 5.344, 6.8], [2.284, 7.912, 8.525], [5.16, 9.514, 10.508], [2.138, 6.531, 7.702], [2.01, 1.713, 7.671], [9.149, 10.48, 9.079], [1.436, 0.444, 13.408], [9.867, 9.272, 14.458], [7.774, 3.86, 10.818], [3.814, 0.082, 8.551], [1.738, 9.137, 7.628], [8.705, 3.547, 9.494], [8.97, 7.613, 11.325], [5.791, 6.969, 10.716], [4.302, 3.242, 13.44], [5.572, 8.368, 11.568], [0.465, 4.179, 5.963], [3.65, 2.209, 5.686], [10.408, 6.213, 12.959], [7.271, 9.457, 23.403], [2.023, 2.446, 23.421], [2.208, 7.52, 19.381], [2.023, 9.45, 23.409], [4.466, 5.943, 23.47], [5.122, 9.467, 17.079], [5.896, 2.446, 21.929], [9.71, 2.45, 23.467], [7.27, 2.453, 23.397], [0.65, 9.451, 21.937], [9.712, 5.953, 23.461], [4.033, 0.482, 17.982], [6.393, 7.934, 17.625], [1.134, 7.446, 17.6], [8.662, 9.638, 19.466], [4.454, 2.52, 17.967], [7.441, 7.881, 19.419], [2.023, 5.953, 23.419], [4.467, 2.441, 23.465], [0.652, 2.452, 21.946], [1.865, 4.004, 19.297], [5.897, 2.231, 19.49], [10.036, 4.2, 21.651], [7.645, 7.522, 15.488], [2.059, 7.698, 21.457], [1.281, 9.512, 19.716], [5.992, 9.484, 19.796], [6.866, 4.026, 14.473], [7.307, 7.7, 21.452], [5.148, 4.512, 15.17], [10.034, 7.702, 21.645], [6.04, 6.294, 19.703], [2.062, 4.203, 21.464], [8.565, 7.701, 23.034], [3.315, 0.693, 23.042], [7.068, 0.667, 19.292], [0.927, 5.979, 19.807], [7.309, 4.208, 21.448], [10.265, 0.418, 19.136], [4.466, 9.443, 23.467], [8.956, 6.698, 19.372], [9.712, 9.451, 23.46], [8.562, 0.701, 23.031], [7.306, 0.701, 21.445], [8.52, 6.375, 16.76], [5.921, 6.394, 15.657], [10.035, 0.704, 21.647], [4.779, 0.694, 21.646], [3.755, 8.069, 18.106], [5.32, 4.318, 17.316], [4.784, 4.197, 21.654], [3.315, 7.693, 23.043], [0.769, 2.197, 19.775], [4.995, 6.192, 18.037], [8.562, 4.2, 23.034], [10.057, 6.135, 17.928], [5.897, 9.447, 21.935], [8.682, 1.605, 18.501], [1.993, 3.333, 14.587], [8.694, 9.587, 15.534], [2.059, 0.706, 21.457], [4.783, 7.694, 21.652], [6.731, 0.298, 17.272], [7.272, 5.952, 23.413], [0.416, 5.393, 15.624], [0.653, 5.951, 21.942], [5.902, 5.947, 21.94], [3.318, 4.194, 23.047], [8.754, 0.957, 16.52], [7.879, 6.747, 13.63], [9.589, 3.837, 13.65], [3.519, 6.041, 16.294], [2.496, 7.45, 16.264], [3.764, 4.729, 12.39], [4.487, 5.841, 13.758], [8.477, 5.118, 11.538], [0.904, 3.626, 16.32], [2.875, 0.717, 19.687], [0.345, 5.109, 9.713], [0.621, 3.336, 12.988], [10.418, 0.082, 17.274], [3.667, 8.748, 15.657], [6.026, 8.822, 15.16], [2.913, 0.927, 13.911], [1.924, 7.167, 14.499], [4.308, 2.474, 15.767], [8.006, 1.515, 14.718], [3.364, 2.654, 19.593], [1.797, 5.719, 10.527], [3.3, 5.704, 19.075], [7.983, 2.898, 13.666], [1.825, 4.807, 12.093], [4.733, 7.598, 14.488], [0.232, 4.288, 18.0]]}, "run_times": ["melt and quench of 2 cells with the learned potential PET-MAD, 64 runs (166 atoms): 2,293 to 5,733 s each on 4 vCPUs (AMD EPYC, Intel Xeon).", "r²SCAN relaxation, 127 runs (166 atoms): 90 to 1,188 s each on 16 vCPUs (AMD EPYC, Intel Xeon).", "HSE06 single point, 4 runs (166 atoms): 429 to 590 s each on 16 vCPUs (AMD EPYC)."]}